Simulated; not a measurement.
{"formula": "FeGe(BO3)2", "space_group": "P-1", "property": "band gap", "method": {"name": "HSE06, without phonons or spin–orbit coupling", "program": "dft", "known_error": "In our tests on 44 magnetic insulators of 3d metals, HSE06 missed the measured gap, mostly an edge of absorption, by 0.7 eV on average, and was usually too wide."}, "notes": ["Whether the gap is direct is judged in the zone of the magnetic cell, which is twice as large as the crystal's primitive cell and folds its bands.", "Excitations within a partly filled d shell can absorb light far below this gap.", "The remaining notes are on the crystal's structure and ground state.", "The crystal's structure is within 0.1 Å of space group R-3.", "r²SCAN+U can choose the wrong magnetic order, or give one to a crystal that really has none.", "With a U, an order of the d orbitals can distort a crystal far more than it really does."], "values": {"band_gap_eV": 3.94, "gap_type": "direct", "least_direct_gap_eV": 3.94, "sizes_of_the_largest_moments_within_atomic_spheres_μB": {"Fe": 3.53}}, "structure": {"cell": {"a": 4.593, "b": 4.599, "c": 5.547, "alpha": 90.24, "beta": 114.19, "gamma": 119.76}, "sites": [["Fe", "1a", 0, 0, 0], ["Ge", "1g", 0, 0.5, 0.5], ["B", "2i", 0.48, 0.2399, 0.7214], ["O", "2i", 0.1995, 0.9318, 0.7286], ["O", "2i", 0.2049, 0.7321, 0.273], ["O", "2i", 0.4559, 0.526, 0.727]], "relaxed_in": "r²SCAN+U (U = 2.5 eV on Fe)", "starting_structure": "a calculated one from the Alexandria database"}, "ground_state": {"method": "r²SCAN+U", "program": "dft", "energy_above_hull_meV_per_atom": 0, "band_gap_eV": 3.3, "magnetic_order": "antiferromagnetic"}, "notes_on_the_results": {"notes": ["The remaining notes are on the crystal's structure and ground state.", "The crystal's relaxation began in space group R-3 with 10 atoms in the primitive cell, and didn't keep that symmetry."]}, "run_times": {"this_property": ["HSE06 single point with band energies (20 atoms, 36 k-points, bands at 6 k-points, spin-polarised): 50 s on 16 vCPUs (AMD EPYC)."]}}